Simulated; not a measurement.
{"formula": "IrAg2Sn8", "space_group": "P-1", "property": "Mössbauer parameters", "of": {"nucleus": "193Ir"}, "method": {"name": "r²SCAN", "program": "dft", "known_error": "These runs use's own PAW data, which differ from the ground state's."}, "notes": ["Spin–orbit coupling is left out, which can move the gradients at and beside Ir and Sn. In our tests it moved some heavy elements' by next to nothing, and Bi's in Bi₂Se₃ by over half.", "The remaining notes are on the crystal's structure and ground state.", "r²SCAN puts grey tin, the reference for Sn, about 0.1 eV per atom too far below white tin, the metal (against the real difference in Mehl et al., arXiv:2010.07168). So a metal's formation energy can be about 0.1 eV too high for each Sn atom, as our fit to measured intermetallics also finds, with a wide scatter. That changes its energy above the hull only where elemental Sn is a competing phase."], "structure": {"cell": {"a": 4.605, "b": 7.592, "c": 8.218, "alpha": 81.34, "beta": 88.62, "gamma": 88.57}, "sites": [["Ir", "1a", 0, 0, 0], ["Ag", "2i", 0.4226, 0.1881, 0.4644], ["Sn", "2i", 0.0736, 0.9009, 0.3346], ["Sn", "2i", 0.0885, 0.3613, 0.9059], ["Sn", "2i", 0.4252, 0.5438, 0.3182], ["Sn", "2i", 0.4876, 0.8597, 0.8731]], "relaxed_in": "r²SCAN", "starting_structure": "a calculated one from the Alexandria database"}, "values": {"sites": {"Ir": {"isomer_shift_mm_per_s": -0.68, "quadrupole_splitting_mm_per_s": -1.12, "Vzz_1e21_V_per_m2": -6.87, "asymmetry": 0.59, "Vzz_axis": "at 27° to its shortest bond (to Sn)"}}}, "ground_state": {"method": "r²SCAN", "program": "dft", "energy_above_hull_meV_per_atom": 132, "magnetic_order": "none"}, "notes_on_the_results": {"notes": ["The parameters are for atoms at rest. Velocities are for the γ ray of 73 keV. The splitting has the sign of eQVzz, for the ground level's tabulated quadrupole moment Q of +751 mb (Stone, IAEA, INDC(NDS)-0833, 2021).", "At Ir, a coarser mesh of k-points changes the quadrupole splitting by 0.07 mm/s.", "By Löwdin's projections in the DFT code, Ir's d orbitals hold 8.22 electrons, and dxy + dx²−y² − (dxz + dyz)/2 − dz² is −0.02, with z along the axis of Vzz. These counts move charge from anions to cations, so they compare only between sites with like neighbours, and to about 0.03 electron. A positive imbalance makes Vzz more positive, but uneven p orbitals, which aren't counted, often outweigh it.", "The isomer shift is against Ir metal, from the density at the nucleus by a straight line that is fitted to the measured shifts of 7 sites. So few sites make the known error itself unsure, and five of them are complex ions, which we calculated in salts of our own choice."]}, "run_times": {"this_property": ["r²SCAN single point with electric field gradients (11 atoms, 672 k-points): 77 s on 16 vCPUs (Intel Xeon).", "r²SCAN single point with electric field gradients on a coarser k-mesh as a check (11 atoms, 330 k-points): 92 s on 4 vCPUs (Intel Xeon).", "r²SCAN single point (11 atoms, 330 k-points): 68 s on 16 vCPUs (Intel Xeon).", "Together these used 45 vCPU-minutes."]}}